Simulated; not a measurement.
{"step": "Rh(CO)* → Rh* + CO*", "covered_by": "Si*, 24 in the cell, or 15.2 a nm²", "face": "MnP-type RhSi(011)", "about": "Part of a network of reactions for the thermal atomic layer deposition of RhSi on itself. The slab was cut from the crystal at rev-vdW-DF2's lattice (a = 5.570, b = 3.107, c = 6.393 Å), and is 7.0 Å thick, with its lowest 50% of atoms held and Si outermost. In rev-vdW-DF2 it had the lowest surface energy of 38 endings of 9 low-index faces that aren't polar, each in its smallest cell, at chemical potentials midway between those of the film's equilibria with its two neighbouring solids. In rev-vdW-DF2's tests of this slab with Cl, CO and an adatom, a finer k-mesh than the energies' moved an energy of adsorption by up to 0.02 eV (1.2%), and more held layers by 0.05 eV (3.8%), where the percentages are of those energies' mean size. The film is taken to be this form of the crystal, though it may grow in another, or be amorphous.", "method": "Plane-wave PAW DFT in our DFT code. rev-vdW-DF2 made the structures and vibrations, from starts that learned potentials proposed, and r²SCAN+rVV10, optB88-vdW and RPBE are single points on those structures. optB88-vdW is close kin to rev-vdW-DF2, so their agreement shows little. RPBE has no dispersion, so it binds large fragments too weakly, to the slab and to each other. A star marks what is adsorbed. Energies are electronic, with no zero-point energy unless they say so. PET-MAD ran with D3 dispersion. The slab is Rh48Si48, with its lowest 48 atoms held, in a cell of 1.58 nm² by 27.5 Å, with a dipole correction. Its k-mesh is 2×2 shifted for structures and 2×2 shifted for energies, which are extrapolated from a Gaussian smearing of 0.2 eV. Each energy had a search for lower electronic states. rev-vdW-DF2's also tested for a magnet, and the other methods have spin only where it found one. In a bond or a structure the slab's atoms are marked (s) and the layer's (l), and z is from the slab's highest atom under the layer alone. Atoms count as bonded within 1.22 times the sum of their covalent radii plus 0.1 Å, and hollows of different stacking aren't told apart. Wavenumbers are with the slab held still, so by the reduced mass the stretch of a bond to one of its atoms is too low, by up to about half where that atom is much the lighter. The layer is held still too, so the stretch of a heavy atom's bond to one of its light atoms can be several times too low. The layer serves as the surface. Its atoms stay near their places in the lowest arrangement found in which all touch the slab, and none of the slab's moves by over about 1.8 Å. Each energy is taken against that layer alone. Whatever the equation names is added to the whole layer. Whether such a layer would form, or last at a process's temperature, isn't tested here. Each reactant and product is at its lowest found, in a cell of its own with the whole layer.", "the_layer_alone_in_rev-vdW-DF2": {"copies_by_their_bonds": {"Si to 2 Rh and 1 Si": 8, "Si to 1 Si": 7, "Si to 1 Rh and 1 Si": 5, "Si to 1 Rh and 2 Si": 4}, "contacts_of_bonding_length_between_copies": {"Si–Si": 34}}, "search": "The learned potential PET-MAD began 18 scans and 40 guesses with the bonds half made, and refined the lowest. DFT tried 2 of its lowest paths, and a lower one may exist. Moves between sites are taken to be faster than the step.", "known_errors": ["Against 15 barriers of small molecules on Ru, Rh, Ir and NiAl, derived from measurements (three are those of functionals that match molecular beams, one of them RPBE), the mean absolute error was 0.41 eV (46% of the mean size) in rev-vdW-DF2, 0.50 (55%) in r²SCAN+rVV10, 0.35 (39%) in optB88-vdW and 0.16 (18%) in RPBE. On average rev-vdW-DF2 put the 7 from the gas 0.56 eV (77%) too low, the 5 splittings on the surface 0.29 eV (31%) too low and the 3 recombinations 0.28 eV (22%) too high. In rev-vdW-DF2, 29 differences between them of over 0.2 eV (0.87 on average) were 58% off, and 86% had the right sign. So rev-vdW-DF2 missed our pass mark (0.2 eV and 25%, with differences under 50% off and 85% right in sign). RPBE met it. Trends between faces are barely tested. No measured case had a halogen, a precursor or a large ligand, or was on Mo or a silicide.", "In all 26 whole reactions that were checked against tabulated enthalpies (of metal halides, carbonyls and RuO₄), all four methods put the way from the gaseous precursor to the film too far uphill, by a mean 1.6 to 1.9 eV a molecule (47% to 57% of the mean size). Their spread doesn't show this error, and how it's shared among the steps is unknown.", "That check is of clean faces. Among spectators only two values were checked, water's binding among O on Ru and CO's barrier to burning among O on Rh (with 0.44 of a layer, against the measured 0.5), and the mean absolute error was 0.18 eV (20% of the mean size) in rev-vdW-DF2, 0.33 (37%) in r²SCAN+rVV10, 0.18 (21%) in optB88-vdW and 0.27 (30%) in RPBE. These are too few for a pass.", "A lower arrangement may exist. A fragment that is no step's reactant has seldom had such a start.", "Of 161 random states and tops on covered faces, a search twice as long from another seed found one lower by over 0.1 eV for 29 (18%), by 1.12 eV at most, and only a higher one for 25. It found one for 1 of the 2 that had none.", "In 14 random cases with no spin in the narrower cells, VASP's r²SCAN+rVV10 gave the saddles' heights over their two ends within 0.008 eV of this program's on average (1.0% of their mean size), and 0.04 eV at worst."], "outcome": "The top is a saddle that was converged on DFT's forces, with a negative curvature along its mode. DFT relaxations from its two sides gave the structures before and after it. Those could stop at 0.05 eV/Å, so either may be a shelf and no true minimum.", "top_above_the_reactants_eV": {"covered": {"rev-vdW-DF2": 0.97, "r²SCAN+rVV10": 1.1, "optB88-vdW": 1.0, "RPBE": 1.03, "range": "0.13 eV, 13% of their mean size (0.13 eV without RPBE)"}, "clean": {"rev-vdW-DF2": 1.24, "r²SCAN+rVV10": 1.32, "optB88-vdW": 1.16, "RPBE": 1.08}}, "top_above_the_products_eV": {"covered": {"rev-vdW-DF2": -0.07, "r²SCAN+rVV10": -0.1, "optB88-vdW": 0.03, "RPBE": -0.38, "range": "0.41 eV, 283% of their mean size (0.13 eV without RPBE)"}, "clean": {"rev-vdW-DF2": 0.4, "r²SCAN+rVV10": 0.34, "optB88-vdW": 0.33, "RPBE": 0.14}}, "reaction_energy_eV": {"covered": {"rev-vdW-DF2": 1.04, "r²SCAN+rVV10": 1.2, "optB88-vdW": 0.97, "RPBE": 1.41, "range": "0.44 eV, 38% of their mean size (0.23 eV without RPBE)", "signs": "agree"}, "clean": {"rev-vdW-DF2": 0.85, "r²SCAN+rVV10": 0.98, "optB88-vdW": 0.84, "RPBE": 0.93}}, "rise_of_the_top_from_the_clean_face_eV": {"rev-vdW-DF2": -1.26, "r²SCAN+rVV10": -1.37, "optB88-vdW": -1.12, "RPBE": -1.04, "range": "0.33 eV, 28% of their mean size (0.25 eV without RPBE)", "signs": "agree"}, "rates": {"about": "By transition-state theory, at kT/h over the highest in free energy of the top and the two sides, with no tunnelling, diffusion or count of equivalent paths. Where two fragments meet, a constant is per site, and is to be multiplied by both coverages. The adsorbate's atoms vibrate harmonically on a rigid slab, with imaginary modes and those under 50 cm⁻¹ raised to that, which understates the entropy of what is loosely bound. They leave out the layer's own vibrations and the entropy of its arrangements.", "°C": [200, 300, 400], "forward": {"rev-vdW-DF2_zero_point_change_to_the_top_eV": -0.03, "rev-vdW-DF2_prefactor_over_the_top_at_300_°C_per_s": "2.7e+12", "log10_rate_constant_per_s": {"rev-vdW-DF2": [0.7, 2.7, 4.1], "r²SCAN+rVV10": [-1.0, 1.3, 2.9], "optB88-vdW": [1.5, 3.3, 4.6], "RPBE": [-3.2, -0.6, 1.3], "range": [4.7, 3.9, 3.3], "range_without_RPBE": [2.5, 2.0, 1.7]}}, "backward": "In every method its free energy only falls, so it's at the theory's ceiling of kT/h, about 1e13 per s."}, "in_rev-vdW-DF2": {"apart": {"Rh(CO)*": "Rh to 5 Si", "Rh*": "Rh to 1 Rh and 5 Si", "CO*": "C to 3 Si; O to 1 Si"}, "along_the_path": {"before": {"eV_against_the_top_on_the_structures_mesh": -0.58, "parting_Rh1–C2_Å": 1.95, "bonded": "Rh to 2 Rh and 5 Si; C to 1 Si"}, "top": {"eV_against_the_top_on_the_structures_mesh": 0.0, "parting_Rh1–C2_Å": 2.87, "bonded": "Rh to 2 Rh and 6 Si; C to 1 Si"}, "after": {"eV_against_the_top_on_the_structures_mesh": -0.09, "parting_Rh1–C2_Å": 3.71, "bonded": "Rh to 2 Rh and 6 Si; C to 1 Si"}}, "at_the_top": {"bonds_to_the_slab_Å": {"Rh1–Si(l)": [2.31, 2.35, 2.37, 2.44, 2.88], "Rh1–Si(s)": [2.41], "Rh1–Rh(s)": [2.92, 3.06], "C2–Si(l)": [1.84]}, "own_bonds_Å": {"C2–O3": 1.16}, "bader_charge_e": -1.45, "bader_charges_e": {"Rh1": -0.92, "C2": 0.51, "O3": -1.04}, "work_function_eV": {"the_layer_alone": 4.76, "with_it": 4.69}, "wavenumbers_cm-1": "72i 44 122 171 203 270 284 379 1937", "structure_Å": "Rh1 0.00 0.00 1.39; C2 0.77 -1.14 3.91; O3 0.25 -0.91 4.92; Rh(s) 1.40 0.80 -1.06; Rh(s) -1.26 1.76 -0.78; Si(s) 1.05 -1.47 -0.21; Si(l) 1.64 1.80 1.28; Si(l) -0.99 2.04 1.81; Si(l) -2.72 0.49 2.18; Si(l) -1.86 -1.40 0.93; Si(l) 1.57 -1.51 2.29"}}, "notes": ["Where a top lies below the reactants or the products, the barrier is only the rise to the higher of those."], "notes_on_the_results": {"doubts": ["CO* moves an atom of the slab or the layer by 1.11 Å, so it doesn't simply lie on the face as that was cut.", "The top moves an atom of the slab or the layer by 1.26 Å, so it doesn't simply lie on the face as that was cut."]}, "run_times": ["a search for a fragment's layers with the learned potential PET-MAD (132 atoms): 6,828 s on 16 vCPUs (AMD EPYC).", "anneals by molecular dynamics, and relaxations with a learned potential, and not DFT (120 atoms): 67 s on one shared H100.", "relaxations with a learned potential, and not DFT (120 atoms): 1 s on one shared H100.", "rev-vdW-DF2 relaxation of a slab in our DFT code, 5 runs (120 atoms): 104 to 154 s each on 16 vCPUs (AMD EPYC).", "rev-vdW-DF2 single point on a slab in our DFT code, with a search for lower electronic states, 4 runs (120 to 123 atoms): 88 to 606 s each on 16 vCPUs (AMD EPYC, Intel Xeon).", "a search for a fragment's poses with the learned potential PET-MAD (123 atoms): 724 s on 16 vCPUs (AMD EPYC).", "a search for a step's saddles with the learned potential PET-MAD (123 atoms): 1,543 s on 16 vCPUs (AMD EPYC).", "rev-vdW-DF2 search for a saddle and its ends in our DFT code, with the learned potential PET-MAD choosing the steps (123 atoms): 1,273 s on 16 vCPUs (AMD EPYC).", "r²SCAN+rVV10 single point on a slab in our DFT code, with a search for lower electronic states, 2 runs (120 to 123 atoms): 208 to 343 s each on 16 vCPUs (AMD EPYC).", "optB88-vdW single point on a slab in our DFT code, with a search for lower electronic states, 2 runs (120 to 123 atoms): 79 to 112 s each on 16 vCPUs (Intel Xeon).", "RPBE single point on a slab in our DFT code, with a search for lower electronic states, 2 runs (120 to 123 atoms): 33 to 41 s each on 16 vCPUs (AMD EPYC).", "rev-vdW-DF2 force constants of an adsorbate by finite differences in our DFT code (123 atoms): 1,709 s on 16 vCPUs (Intel Xeon)."]}